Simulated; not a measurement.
{"formula": "Bi12SiO20", "space_group": "I23", "property": "Raman spectrum", "method": {"name": "harmonic modes at Γ, from force constants, Born charges and Raman tensors by perturbation theory in r²SCAN, with Placzek's formula for a powder's areas at 532 nm and 300 K, off resonance", "program": "The DFT code, with our own scripts for the modes, their symmetries and their areas", "known_error": "In our tests on 40 insulators, half of 110 measured Raman lines were met within 1.4%, and nine in ten within 7%; the line of largest area was the one that is measured strongest in 8 of 10 crystals (whose spectra we took from memory), and no efficiency was set against a measured one."}, "notes": ["Strongest means of largest area. Widths aren't calculated, and a narrow line may stand taller.", "Only a few kinds of bond are examined in naming a mode's motion, so it may also stretch others.", "The vibrations are calculated without spin–orbit coupling, which can shift them with such heavy atoms.", "Stability away from Γ wasn't calculated.", "The remaining notes are on the crystal's structure and ground state.", "A crystal with this formula and space group has been made, but this one began from another, predicted structure, and needn't have the same arrangement of atoms.", "With spin–orbit coupling a gap in r²SCAN is usually too narrow, so it needn't be nearer the real one than the gap without."], "caution": "The crystal's structure or ground state is in some doubt; see the notes after the results.", "values": {"lines_allowed_by_symmetry": 40, "strongest_line_cm-1": 352, "strongest_line_percent_of_area": 49, "strongest_line_efficiency_1e-9_per_cm_per_sr": 1300, "total_efficiency_1e-9_per_cm_per_sr": 2600, "lines": [{"frequency_cm-1": 33, "symmetry": "T", "area_percent_of_strongest": null, "kinetic_energy_and_motion": "Bi 92%"}, {"frequency_cm-1": 49, "symmetry": "A", "area_percent_of_strongest": null, "kinetic_energy_and_motion": "Bi 96%"}, {"frequency_cm-1": 50, "symmetry": "T", "area_percent_of_strongest": null, "kinetic_energy_and_motion": "Bi 95%"}, {"frequency_cm-1": 65, "symmetry": "E", "area_percent_of_strongest": 12, "kinetic_energy_and_motion": "Bi 98%"}, {"frequency_cm-1": 72, "symmetry": "T", "area_percent_of_strongest": 1, "kinetic_energy_and_motion": "Bi 96%"}, {"frequency_cm-1": 87, "symmetry": "E", "area_percent_of_strongest": 12, "kinetic_energy_and_motion": "Bi 91%"}, {"frequency_cm-1": 92, "symmetry": "T", "area_percent_of_strongest": "<1", "kinetic_energy_and_motion": "Bi 89%"}, {"frequency_cm-1": 98, "symmetry": "A", "area_percent_of_strongest": 6, "kinetic_energy_and_motion": "Bi 84%, O 16%"}, {"frequency_cm-1": 105, "symmetry": "T", "area_percent_of_strongest": "<1", "kinetic_energy_and_motion": "Bi 80%, O 19%"}, {"frequency_cm-1": 111, "symmetry": "T", "area_percent_of_strongest": 1, "kinetic_energy_and_motion": "Bi 74%, O 22%"}, {"frequency_cm-1": 119, "symmetry": "T", "area_percent_of_strongest": 1, "kinetic_energy_and_motion": "Bi 78%, O 21%"}, {"frequency_cm-1": 125, "symmetry": "T", "area_percent_of_strongest": 2, "kinetic_energy_and_motion": "Bi 60%, O 40%"}, {"frequency_cm-1": 137, "symmetry": "E", "area_percent_of_strongest": 5, "kinetic_energy_and_motion": "Bi 94%"}, {"frequency_cm-1": 145, "symmetry": "T", "area_percent_of_strongest": 1, "kinetic_energy_and_motion": "O 54%, Bi 43%"}, {"frequency_cm-1": 159, "symmetry": "A", "area_percent_of_strongest": 5, "kinetic_energy_and_motion": "Bi 78%, O 22%"}, {"frequency_cm-1": 167, "symmetry": "T", "area_percent_of_strongest": "<1", "kinetic_energy_and_motion": "Bi 51%, O 39%"}, {"frequency_cm-1": 171, "symmetry": "A", "area_percent_of_strongest": 10, "kinetic_energy_and_motion": "O 75%, Bi 25%"}, {"frequency_cm-1": 193, "symmetry": "T", "area_percent_of_strongest": "<1", "kinetic_energy_and_motion": "O 90%"}, {"frequency_cm-1": 226, "symmetry": "T", "area_percent_of_strongest": "<1", "kinetic_energy_and_motion": "O 95%"}, {"frequency_cm-1": 240, "symmetry": "T", "area_percent_of_strongest": 4, "kinetic_energy_and_motion": "O 95%"}, {"frequency_cm-1": 246, "symmetry": "E", "area_percent_of_strongest": 7, "kinetic_energy_and_motion": "O 93%"}, {"frequency_cm-1": 321, "symmetry": "T", "area_percent_of_strongest": 3, "kinetic_energy_and_motion": "O 92%; stretches Bi–O"}, {"frequency_cm-1": 325, "symmetry": "E", "area_percent_of_strongest": "<1", "kinetic_energy_and_motion": "O 98%"}, {"frequency_cm-1": 352, "symmetry": "A", "area_percent_of_strongest": 100, "kinetic_energy_and_motion": "O 88%; stretches Bi–O"}, {"frequency_cm-1": 364, "symmetry": "E", "area_percent_of_strongest": "<1", "kinetic_energy_and_motion": "O 97%; stretches Bi–O"}, {"frequency_cm-1": 370, "symmetry": "T", "area_percent_of_strongest": "<1", "kinetic_energy_and_motion": "O 95%; stretches Bi–O"}, {"frequency_cm-1": 389, "symmetry": "T", "area_percent_of_strongest": 2, "kinetic_energy_and_motion": "O 97%; stretches Bi–O"}, {"frequency_cm-1": 404, "symmetry": "T", "area_percent_of_strongest": 1, "kinetic_energy_and_motion": "O 96%; stretches Bi–O"}, {"frequency_cm-1": 413, "symmetry": "A", "area_percent_of_strongest": 5, "kinetic_energy_and_motion": "O 99%; stretches Bi–O"}, {"frequency_cm-1": 436, "symmetry": "T", "area_percent_of_strongest": "<1", "kinetic_energy_and_motion": "O 95%; stretches Bi–O"}, {"frequency_cm-1": 457, "symmetry": "E", "area_percent_of_strongest": 3, "kinetic_energy_and_motion": "O 97%; stretches Bi–O"}, {"frequency_cm-1": 487, "symmetry": "T", "area_percent_of_strongest": "<1", "kinetic_energy_and_motion": "O 74%, Si 25%; bends SiO₄ groups"}, {"frequency_cm-1": 489, "symmetry": "T", "area_percent_of_strongest": 3, "kinetic_energy_and_motion": "O 90%; stretches Bi–O"}, {"frequency_cm-1": 509, "symmetry": "T", "area_percent_of_strongest": "<1", "kinetic_energy_and_motion": "O 98%; stretches Bi–O"}, {"frequency_cm-1": 528, "symmetry": "A", "area_percent_of_strongest": 12, "kinetic_energy_and_motion": "O 98%; stretches Bi–O"}, {"frequency_cm-1": 560, "symmetry": "T", "area_percent_of_strongest": "<1", "kinetic_energy_and_motion": "O 96%; stretches Bi–O"}, {"frequency_cm-1": 587, "symmetry": "T", "area_percent_of_strongest": "<1", "kinetic_energy_and_motion": "O 97%; stretches Bi–O"}, {"frequency_cm-1": 601, "symmetry": "E", "area_percent_of_strongest": 1, "kinetic_energy_and_motion": "O 97%; stretches Bi–O"}, {"frequency_cm-1": 835, "symmetry": "A", "area_percent_of_strongest": "<1", "kinetic_energy_and_motion": "O 100%; stretches Si–O symmetrically"}, {"frequency_cm-1": 863, "symmetry": "T", "area_percent_of_strongest": "<1", "kinetic_energy_and_motion": "O 58%, Si 42%; stretches Si–O antisymmetrically"}], "optical_modes_by_where_symmetry_allows_them": {"Raman": "8A + 8E", "Raman and infrared": "24T"}, "mean_electronic_permittivity": 5.24}, "measured": ["Measured: electronic permittivity 5.7 (long-wavelength limit of the refractive index squared)."], "structure": {"cell": {"a": 10.3}, "sites": [["Bi", "24f", 0.05, 0.1791, 0.3258], ["Si", "2a", 0, 0, 0], ["O", "8c", 0.092, 0.092, 0.092], ["O", "8c", 0.2388, 0.2388, 0.2388], ["O", "24f", 0.0081, 0.3665, 0.2525]], "relaxed_in": "r²SCAN", "starting_structure": "a calculated one from the Open Quantum Materials Database"}, "ground_state": {"method": "r²SCAN", "program": "dft", "energy_above_hull_meV_per_atom": 16, "magnetic_order": "none"}, "notes_on_the_results": {"notes": ["Its lines under 50 cm⁻¹ aren't counted among the strongest, in the shares or in the efficiencies. They lie close to the laser's own line, and their areas go nearly as the inverse square of an unsure frequency. As calculated, and in percent of the strongest line above 50 cm⁻¹, those areas are 2 at 33, under 1 at 49 and 9 at 50 cm⁻¹.", "In the vibration at 352 cm⁻¹, with the largest move of an atom taken as 0.1 Å, the first-order changes of length include +0.03 to +0.08 Å for Bi–O (2.12 to 2.23 Å long, and changing most at 2.18).", "For the three strongest lines above 50 cm⁻¹, the sites with at least 15% of the kinetic energy are: O3 (78%) in the A line at 352 cm⁻¹; Bi (98%) in the E line at 65 cm⁻¹; O3 (97%) in the A line at 528 cm⁻¹. An element's sites are numbered in the structure's order.", "Polar modes are given at their transverse frequencies, with only the Raman area that is scattered within about 15 cm⁻¹ of those. Their longitudinal and oblique waves scatter at other frequencies, up to 881 cm⁻¹, and are left out of the lines, the total and the shares.", "The remaining notes are on the crystal's structure and ground state.", "The crystal lies 16 meV per atom above another structure of this formula, a measured one (COD 1533225) in space group I23 too but with its atoms arranged differently.", "The ground state's band edges weren't searched for again with spin–orbit coupling, so its gap with that may be too wide.", "Without spin–orbit coupling, a wide gap in r²SCAN of an oxide of Bi is typically within about 10% of the measured edge of absorption."]}, "run_times": {"this_property": ["r²SCAN DFPT Γ-point phonons, permittivity and Born charges with their ground state (33 atoms, 3×3×3 k-mesh, further k-points of its own for the field's response): 2.9 min on 16 vCPUs (Intel Xeon).", "r²SCAN DFPT Raman tensors and χ⁽²⁾ with their ground state (33 atoms, 2×2×2 k-mesh, 3×3×3 k-mesh for the density and further k-points of its own for the field's response): 3.7 min on 16 vCPUs (Intel Xeon).", "Together these used 1.8 vCPU-hours."]}}